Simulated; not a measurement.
{"formula": "CsNbF6", "space_group": "R-3", "property": "band gap", "method": {"name": "HSE06, without phonons or spin–orbit coupling, but for the values that name the coupling", "program": "dft", "known_error": "We have no test on such crystals, and in our tests on other compounds of early transition metals HSE06 was usually wider than the measured gap, mostly an edge of absorption, by 0.4 to 1.0 eV."}, "notes": ["HSE06's band edges were sought on its k-mesh, at points where the ground state's bands lie at or near their edges, and where its own levels pointed to a narrower gap. So a place that symmetry doesn't fix is usually taken from those bands, and is only rough.", "Coordinates of k are in the reciprocal axes of the conventional cell."], "structure": {"cell": {"a": 7.869, "c": 8.106}, "sites": [["Cs", "3a", 0, 0, 0], ["Nb", "3b", 0, 0, 0.5], ["F", "18f", 0.0502, 0.2162, 0.6381]], "relaxed_in": "r²SCAN", "starting_structure": "a measured one from the Crystallography Open Database"}, "values": {"band_gap_eV": 7.67, "gap_type": "indirect", "valence_top_at": "near k = (0, 0.4, 0.09)", "conduction_bottom_at": "zone-boundary point k = (0.5, 0.5, 0)", "least_direct_gap_eV": 7.71, "least_direct_gap_at": "zone-boundary point k = (0.5, 0.5, 0)", "band_gap_with_spin_orbit_eV": 7.63}, "ground_state": {"method": "r²SCAN", "program": "dft", "energy_above_hull_meV_per_atom": 0, "band_gap_eV": 6.21, "magnetic_order": "none"}, "notes_on_the_results": {"notes": ["The gap with spin–orbit coupling is HSE06's, less the 0.04 eV that the coupling takes from the gap in r²SCAN on this structure."]}, "run_times": {"this_property": ["HSE06 single point with band energies (8 atoms, 54 k-points, bands at 4 k-points): 12 s on 16 vCPUs (AMD EPYC).", "r²SCAN+SOC single point with band energies (8 atoms, 81 k-points, with a search for the band edges over many further k-points): 9 s on 16 vCPUs (AMD EPYC).", "Together these used 5.6 vCPU-minutes.", "Of these, the runs added for a study of the band edges with spin–orbit coupling (methods run: r²SCAN+SOC) used 2.4 vCPU-minutes.", "A calculation may also rest on runs that weren't added for it."]}}